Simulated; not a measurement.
{"formula": "La3Au8Ge3", "space_group": "C2/m", "property": "electric field gradients and quadrupole couplings", "method": {"name": "r²SCAN", "program": "dft", "known_error": "These runs use's own PAW data, which differ from the ground state's."}, "notes": ["The gradients are for atoms at rest. Vzz is the tensor's principal value of largest size. A coupling is the size of eQVzz/h, for the isotope's tabulated quadrupole moment Q (Stone, IAEA, INDC(NDS)-0833, 2021). A site's number counts its element's sites in the structure's order.", "Spin–orbit coupling is left out, which can move the gradients at and beside Au. In our tests it moved some heavy elements' by next to nothing, and Bi's in Bi₂Se₃ by over half.", "At La1, La2, Ge1 and Ge2, a coarser mesh of k-points may change the gradient by up to a quarter, or by 0.04 × 10²¹ V/m² where it is small."], "caution": "Some of these results are doubtful; see the notes after them.", "values": {"sites": {"La1": {"Vzz_1e21_V_per_m2": 3.71, "asymmetry": 0.43, "isotope": "139La", "quadrupole_coupling_size_MHz": 18.5, "highest_NQR_line_MHz": 3.89}, "La2": {"Vzz_1e21_V_per_m2": 2.72, "asymmetry": 0.8, "isotope": "139La", "quadrupole_coupling_size_MHz": 13.5, "highest_NQR_line_MHz": 2.7}, "Au1": {"Vzz_1e21_V_per_m2": 28.7, "asymmetry": 0.15, "Vzz_axis": "at 81° to its shortest bond (to Ge)", "isotope": "197Au", "quadrupole_coupling_size_MHz": 379, "highest_NQR_line_MHz": 190}, "Au2": {"Vzz_1e21_V_per_m2": -9.28, "asymmetry": 0.67, "Vzz_axis": "along b", "isotope": "197Au", "quadrupole_coupling_size_MHz": 123, "highest_NQR_line_MHz": 65.8}, "Au3": {"Vzz_1e21_V_per_m2": -20.3, "asymmetry": 0.88, "Vzz_axis": "at 18° to its shortest bond (to Ge)", "isotope": "197Au", "quadrupole_coupling_size_MHz": 268, "highest_NQR_line_MHz": 150}, "Au4": {"Vzz_1e21_V_per_m2": -13.6, "asymmetry": 0.93, "Vzz_axis": "at 32° to its shortest bond (to Ge)", "isotope": "197Au", "quadrupole_coupling_size_MHz": 180, "highest_NQR_line_MHz": 102}, "Ge1": {"Vzz_1e21_V_per_m2": -9.28, "asymmetry": 0.27, "isotope": "73Ge", "quadrupole_coupling_size_MHz": 44.0, "highest_NQR_line_MHz": 7.29}, "Ge2": {"Vzz_1e21_V_per_m2": 4.35, "asymmetry": 0.1, "isotope": "73Ge", "quadrupole_coupling_size_MHz": 20.6, "highest_NQR_line_MHz": 3.43}}}, "structure": {"cell": {"a": 16.33, "b": 4.617, "c": 9.327, "beta": 121.96}, "sites": [["La", "2a", 0, 0, 0], ["La", "4i", 0.304, 0, 0.2987], ["Au", "4i", 0.1285, 0, 0.8407], ["Au", "4i", 0.1419, 0, 0.4144], ["Au", "4i", 0.3429, 0, 0.9708], ["Au", "4i", 0.4931, 0, 0.692], ["Ge", "2c", 0, 0, 0.5], ["Ge", "4i", 0.33, 0, 0.6893]], "relaxed_in": "r²SCAN", "starting_structure": "a calculated one from the Alexandria database"}, "ground_state": {"method": "r²SCAN", "program": "dft", "energy_above_hull_meV_per_atom": 38, "magnetic_order": "none"}, "notes_on_the_results": {"notes": ["By Löwdin's projections in the DFT code, Au1's d orbitals hold 9.64 electrons, and dxy + dx²−y² − (dxz + dyz)/2 − dz² is +0.01, with z along the axis of Vzz; Au3's d orbitals hold 9.63 electrons, and dxy + dx²−y² − (dxz + dyz)/2 − dz² is +0.04, with z along the axis of Vzz; Au4's d orbitals hold 9.66 electrons, and dxy + dx²−y² − (dxz + dyz)/2 − dz² is +0.02, with z along the axis of Vzz. These counts move charge from anions to cations, so they compare only between sites with like neighbours, and to about 0.03 electron. A positive imbalance makes Vzz more positive, but uneven p orbitals, which aren't counted, often outweigh it.", "The gradient at Au1, Au2, Au3 and Au4 is less sure than the known error says. Those of linear gold(I) were 11 to 38% too small, and those of square-planar gold(III) up to 1.9 mm/s off, most of all where the measured one is near zero.", "Where the asymmetry is near 1, Vzz's sign and axis say little."]}, "run_times": {"this_property": ["r²SCAN single point with electric field gradients (14 atoms, 675 k-points): 60 s on 16 vCPUs (Intel Xeon).", "r²SCAN single point with electric field gradients on a coarser k-mesh as a check (14 atoms, 324 k-points): 3.3 min on 4 vCPUs (Intel Xeon).", "r²SCAN single point (14 atoms, 324 k-points): 29 s on 16 vCPUs (AMD EPYC).", "Together these used 37 vCPU-minutes."]}}